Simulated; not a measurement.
{"formula": "BaYAlS4", "space_group": "P2_1/m", "property": "spin–orbit splittings at the band edges", "method": {"name": "r²SCAN with spin–orbit coupling", "program": "dft", "known_error": "In our tests on 11 semiconductors with no atom heavier than tellurium, r²SCAN's split-off energies were typically 5% under the measured ones (in Carrier and Wei, arXiv:cond-mat/0403409), while its gaps are usually too narrow, and its spin splittings have had only one test against measurement (Sakano et al., arXiv:1205.3005)."}, "notes": ["The bands, and so the gap, were made self-consistent with spin–orbit coupling, with no atom moved.", "The crystal has an inversion, which with time reversal keeps every level twofold, so no band's spins are split.", "Coordinates of k are in the reciprocal axes of the conventional cell.", "The remaining notes are on the crystal's structure and ground state.", "The gap in r²SCAN+rVV10 is typically 20 to 30% too narrow, by our tests."], "values": {"r²SCAN_gap_without_the_coupling_eV": 2.21, "r²SCAN_gap_with_the_coupling_eV": 2.21, "valence_top_at": "Γ", "conduction_bottom_at": "zone-boundary point k = (0.5, 0, 0)", "valence_spin_splitting_meV": 0, "valence_spin_splitting_coefficient_α_eV_Å": 0, "conduction_spin_splitting_meV": 0, "conduction_spin_splitting_coefficient_α_eV_Å": 0}, "structure": {"cell": {"a": 6.477, "b": 6.628, "c": 8.39, "beta": 107.9}, "sites": [["Ba", "2e", 0.2446, 0.25, 0.4375], ["Y", "2e", 0.2776, 0.25, 0.9478], ["Al", "2e", 0.7309, 0.25, 0.824], ["S", "2e", 0.9249, 0.25, 0.6473], ["S", "2e", 0.9456, 0.25, 0.0841], ["S", "4f", 0.4935, 0.505, 0.7812]], "relaxed_in": "r²SCAN+rVV10", "starting_structure": "a calculated one from the Alexandria database"}, "ground_state": {"method": "r²SCAN+rVV10", "program": "dft", "energy_above_hull_meV_per_atom": 51, "magnetic_order": "none"}, "notes_on_the_results": {"notes": ["Without the coupling, neither edge is a threefold level that lies clear of the other bands, so no split-off energy is given."]}, "run_times": {"this_property": ["r²SCAN single point (14 atoms, 30 k-points): 7 s on 4 vCPUs (AMD EPYC).", "r²SCAN single point (14 atoms, 120 k-points): 8 s on 16 vCPUs (AMD EPYC).", "r²SCAN single point with band energies (14 atoms, 30 k-points, bands at 76 k-points): 9 s on 16 vCPUs (AMD EPYC).", "r²SCAN single point with band energies (14 atoms, 30 k-points, bands at 21 k-points): 14 s on 4 vCPUs (AMD EPYC).", "r²SCAN+SOC single point with band energies (14 atoms, 30 k-points, with a search for the band edges over many further k-points): 18 s on 16 vCPUs (AMD EPYC).", "Together these used 11 vCPU-minutes."]}}